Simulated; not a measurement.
{"formula": "Sc2Ni5B4", "space_group": "C2", "property": "relaxed structure and formation energy", "method": {"name": "r²SCAN", "program": "dft", "known_error": "On alloys and other crystals with few anions or none in our tests, it missed measured formation enthalpies by 0.05 eV per atom and volumes by 1.5% on average. Its competing phases and elements may have used any of our builds. Put on one zero, their energies agreed within 0.13 meV per atom in nine of ten, but about one magnetic run in fifty ended in another state."}, "notes": ["A learned potential took the relaxation's first steps, and DFT finished it. No distortion of lower symmetry was looked for, except any that an order of spins or orbitals brings, so the crystal may be unstable against one.", "The hull is built from a list of measured and predicted phases of these elements, in the same method. Most of those were relaxed by a learned potential and then loosely by DFT, which in a few left the potential's cell as it was.", "In our tests the cohesive energies of 22 transition metals missed by 0.4 eV per atom on average, and a compound carries its elements' errors in proportion.", "The states at the Fermi level are averaged over about 0.1 eV.", "A label such as Sc1 counts that element's sites, in the structure's order.", "The formation energy is relative to hcp Sc (ferromagnetic in r²SCAN, unlike the real metal; the moments lower that metal by about 40 meV per Sc atom), ferromagnetic fcc Ni and α-rhombohedral B.", "Our list of phases has no other structure of this formula, so none was compared."], "values": {"formation_energy_eV_per_atom": -0.533, "energy_above_hull_meV_per_atom": 58, "cohesive_energy_eV_per_atom": 5.63, "band_gap_eV": 0.0, "states_at_fermi_level_per_eV_per_atom": 0.61, "unenhanced_sommerfeld_coefficient_mJ_per_K2_per_mol_of_atoms": 1.43, "density_g_per_cm3": 6.18, "volume_Å3_per_atom": 10.42, "magnetic_order": "none", "dimensions_of_bonding": 3, "is_polar": true, "nearest_neighbours_Å": {"B–B": 1.76, "Ni–B": 1.99, "Sc–B": 2.54}, "neighbours": {"Sc1": "6 B (2 at 2.54, 2 at 2.58 and 2 at 2.96 Å), 10 Ni at 2.57 to 3.14 Å and 3 Sc at 3.27 Å [2 more B at 3.48 Å]", "Sc2": "6 B (2 at 2.54, 2 at 2.68 and 2 at 2.69 Å), 10 Ni at 2.70 to 3.18 Å and 3 Sc at 3.27 Å [2 more B at 3.22 Å]", "Ni1": "4 B (2 at 2.01 and 2 at 2.06 Å), 4 Ni (2 at 2.51 and 2 at 2.58 Å) and 4 Sc (2 at 2.70 and 2 at 3.14 Å)", "Ni2": "4 B (2 at 2.08 and 2 at 2.41 Å, the nearest two 103° apart), 6 Ni at 2.45 to 2.58 Å and 4 Sc (2 at 2.89 and 2 at 3.05 Å)", "Ni3": "4 B (2 at 2.07 and 2 at 2.17 Å), 4 Ni (1 at 2.42, 2 at 2.44 and 1 at 2.58 Å) and 4 Sc (2 at 2.70 and 2 at 2.74 Å)", "Ni4": "4 B (2 at 2.03 and 2 at 2.07 Å), 5 Ni (1 at 2.42, 2 at 2.45 and 2 at 2.58 Å) and 4 Sc (2 at 2.81 and 2 at 3.18 Å) [2 more Ni at 3.11 Å]", "Ni5": "4 B at 1.99 Å, 3 Ni (2 at 2.44 and 1 at 2.46 Å) and 4 Sc (2 at 2.57 and 2 at 2.93 Å)", "B1": "1 B at 1.76 Å, 5 Ni at 1.99 to 2.41 Å and 3 Sc (2 at 2.54 and 1 at 2.58 Å)", "B2": "1 B at 1.96 Å, 5 Ni at 1.99 to 2.08 Å and 3 Sc (1 at 2.68, 1 at 2.69 and 1 at 2.96 Å)"}, "lowest_mixture_of_other_formulas": [{"formula": "Sc3Ni20B6", "space_group": "Fm-3m", "share_of_atoms": 0.659, "formation_energy_eV_per_atom": -0.429, "structure_is_from": "the Materials Project"}, {"formula": "ScB2", "space_group": "P6/mmm", "share_of_atoms": 0.341, "formation_energy_eV_per_atom": -0.903, "structure_is_from": "the Materials Project"}], "energy_above_that_mixture_meV_per_atom": 58}, "structure": {"cell": {"a": 4.803, "b": 10.965, "c": 4.949, "beta": 118.46}, "sites": [["Sc", "2a", 0, 0, 0], ["Sc", "2a", 0, 0.298, 0], ["Ni", "2a", 0, 0.6849, 0], ["Ni", "2b", 0, 0.1619, 0.5], ["Ni", "2b", 0, 0.3967, 0.5], ["Ni", "2b", 0, 0.6179, 0.5], ["Ni", "2b", 0, 0.9376, 0.5], ["B", "4c", 0.0949, 0.515, 0.2017], ["B", "4c", 0.1229, 0.78, 0.3889]], "relaxed_in": "r²SCAN", "before_relaxation": {"source": "a calculated one from the Alexandria database", "space_group": "C2", "cell": {"a": 4.846, "b": 11.033, "c": 4.991, "beta": 118.64}, "sites": [["Sc", "2a", 0, 0, 0], ["Sc", "2a", 0, 0.2996, 0], ["Ni", "2a", 0, 0.6877, 0], ["Ni", "2b", 0, 0.1629, 0.5], ["Ni", "2b", 0, 0.3961, 0.5], ["Ni", "2b", 0, 0.6174, 0.5], ["Ni", "2b", 0, 0.9394, 0.5], ["B", "4c", 0.0932, 0.5158, 0.1988], ["B", "4c", 0.122, 0.7804, 0.3938]]}}, "notes_on_the_results": {"notes": ["No lower state came from starting with parallel or opposed spins."]}, "run_times": {"relaxation_and_ground_state": ["The learned potential PET-OMat, first guess at the structure, which DFT may not use (11 atoms): 9 s on 4 vCPUs (AMD EPYC).", "r²SCAN single point, 2 runs (11 atoms): 19 s (90 k-points, spin-polarised) and 19 s (336 k-points, light settings) on 4 vCPUs (AMD EPYC).", "r²SCAN single point, 11 runs (11 atoms): from 13 s to 18 s (both of those: 336 k-points, spin-polarised, light settings) on 16 vCPUs (AMD EPYC), summing to 2.8 min.", "r²SCAN relaxation (11 atoms, 384 k-points, 6 steps): 23 s on 16 vCPUs (AMD EPYC).", "r²SCAN single point with band energies (11 atoms, 432 k-points, bands at 613 k-points): 31 s on 16 vCPUs (AMD EPYC).", "Together these used 62 vCPU-minutes."]}}